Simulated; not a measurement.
{"formula": "AgV2S4", "space_group": "C2/m", "property": "orbital make-up of the electronic states", "method": {"name": "r²SCAN, with Löwdin's projections of the states", "program": "our DFT code", "known_error": "In our tests on 61 crystals, our DFT code and VASP agreed within 0.05 eV on a centre and 1 point on a share nine times in ten, but another choice of orbitals often changes a share by 10 to 60% of itself, and typically moves a centre by 0.1 eV, or by 0.3 for an early metal's d and 0.7 for a metal's p."}, "notes": ["Our DFT code projects the states on free atoms' orbitals, made orthogonal by Löwdin's method, and our own script averages over energy, so counts and shares are approximate.", "A shell's centre is the mean energy of the middle 80% of its filled states, over all its element's atoms, and its marks are the means around their 10% and 90% points. Its count includes its share of the bonds, so a formally empty shell has one too.", "Energies are from the Fermi level, and states are counted down to −12 eV, or −17 for V 3d and S 3p. A shell may have gaps between its marks, so its centre is a mean and needn't be a level. Weight in a distant band can pull a mark far out, and the centre too.", "Densities of states are of both spins, and are converged to about 5%, except beside narrow peaks and in dips. Those at the Fermi level are averaged over about 0.1 eV, so beside a steep edge they take in its tail.", "The rest of the states lies in shells that aren't named, such as most elements' outer s, or in no orbital, as between the atoms. Most metals' empty p shells aren't projected on, so their neighbours' counts and shares take in part of that weight.", "The remaining notes are on the crystal's structure and ground state.", "Without a U, r²SCAN can turn an insulating sulfide or selenide with moments into a metal, as r²SCAN did GaV₄S₈ in our tests, though most such metals had no gap in HSE06 either.", "r²SCAN can give a metal moments that are too large, or that the real one lacks, and can choose the wrong order."], "caution": "The crystal's structure or ground state is in some doubt; see the notes after the results.", "values": {"filled_shells": {"Ag 4d": {"electrons_per_atom": 9.8, "centre_eV": -3.83, "lower_mark_eV": -5.2, "upper_mark_eV": -2.1}, "V 3d": {"electrons_per_atom": 3.7, "centre_eV": -2.54, "lower_mark_eV": -6.4, "upper_mark_eV": -0.4}, "S 3p": {"electrons_per_atom": 4.6, "centre_eV": -3.62, "lower_mark_eV": -5.6, "upper_mark_eV": -1.3}}, "states_at_the_fermi_level_per_eV_per_atom": 0.37, "mean_states_per_eV_per_atom_in_ranges_from_the_fermi_level": {"−1.5 to 0 eV": 0.52, "−0.3 to 0 eV": 0.32, "0 to 0.3 eV": 0.45, "0 to 1.5 eV": 0.49}, "shares_at_the_fermi_level_percent": {"V 3d": 77, "S 3p": 19, "Ag 4d": 2, "the rest": 2}, "states_at_the_fermi_level_per_eV_per_atom_of_its_element": {"Ag 4d": 0.057, "V 3d": 1.0, "S 3p": 0.13}}, "structure": {"cell": {"a": 13.853, "b": 3.364, "c": 5.947, "beta": 113.06}, "sites": [["Ag", "2a", 0, 0, 0], ["V", "4i", 0.2516, 0, 0.2834], ["S", "4i", 0.1327, 0, 0.4756], ["S", "4i", 0.3483, 0, 0.0106]], "relaxed_in": "r²SCAN", "starting_structure": "a calculated one from the Open Quantum Materials Database"}, "ground_state": {"method": "r²SCAN", "program": "our DFT code", "energy_above_hull_meV_per_atom": 21, "magnetic_order": "ferromagnetic", "kind_of_order_is_decided_in_this_method": false}, "notes_on_the_results": {"notes": ["Within 1.5 eV of the Fermi level the density of states, per eV and atom and averaged over about 0.1 eV, is highest (0.76) at −0.85 eV. Within 1.5 eV of the Fermi level it is lowest (0.29) at +0.35 eV.", "The remaining notes are on the crystal's structure and ground state.", "The magnetic order is undecided, since the lowest states are too close to rank with confidence."]}, "run_times": {"this_property": ["Our DFT code, r²SCAN single point with density of states (7 atoms, 847 k-points, 4,800-point k-mesh for the density of states, spin-polarised): 76 s on 16 vCPUs (AMD EPYC)."]}}